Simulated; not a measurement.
{"film": "amorphous In–Ga oxide (In:Ga = 1:5)", "defect": "an oxygen vacancy", "method": "Plane-wave PAW DFT in VASP 6.6.1, with the potentials In_d, Ga_d_GW, Zn, O and H, at 450 eV, in a periodic amorphous cell of about 72 metal atoms, made self-consistent at the one k-point (¼, ¼, ¼). Each run begins with a rough one in PBEsol, which in a charged cell gives a BRMIX warning, as it starts from neutral atoms. Every run is a single point at a structure that r²SCAN relaxed in our DFT code, in a cell that a learned potential had quenched. A defect's structure is a minimum from a search about one site. It needn't be the lowest there, nor its charge the stable one. The cell has one defect for about 100 O, and a uniform background cancels any charge. Its O are matched to the perfect film's by the least movement, which also names any vacant site, and a distance from the defect is from the nearest of that site and its H. r²SCAN and LAK are meta-GGAs, and HSE06 is a screened hybrid. A shift is a core electron's binding energy, as XPS sees it, less its element's mean in the perfect cell. An initial-state shift has no hole, and is that of the depth of r²SCAN's 1s level, for the metals too. A shift with the hole comes from the cost in total energy of taking an electron from one atom's O 1s, In 3d, Ga 2p or Zn 2p shell and out of the cell, while the valence electrons relax, without spin, and the atoms and the other core electrons are held. That cost less the 1s level's depth is set against its mean over eight O, or two atoms of that metal, drawn at random from the perfect cell, and the difference is added to the initial-state shift. A defect's cell is aligned with the perfect one on the levels of the half of the atoms that lie furthest from the defect. The atoms described are any hydroxyl's O, the nearest metal to any H on metal and, where electrons are trapped, the nearby metal or pair of metals whose spheres gain most s electrons in r²SCAN. Beside an H, those must also match the metals that hold the electrons in our DFT code. If that leaves no O or no metal, the most changed one is added, which is that within 4 Å whose 1s level the defect moves most, up or down. In, Ga and Zn count as bonded to O within 2.65, 2.35 and 2.5 Å, and to H within 2.45, 2.2 and 2.25, and H to O within 1.3.", "film's_making": "The film is modelled by 8 cubic, periodic and stoichiometric cells of 180 atoms, with no surface and no hydrogen of their own. A learned potential cooled each from a melt, at 10 K/ps from 1,900 to 700 K, at no pressure. r²SCAN relaxed the cells to zero pressure, though a cube keeps a shear stress of about 1 GPa, and aged them: it put a vacancy (neutral, and +2) or a proton at each O, or a hydride beside each metal atom, relaxed, undid that and relaxed again, and kept any form that was over 0.04 eV lower with no O–O or metal–metal bond. A wider search can still find lower ones. A sputtered or ALD film isn't made so, and its structure may differ.", "known_errors": "An initial-state shift can have the wrong sign beside a defect: in our first 450 or so defects, r²SCAN's hole added 0.4 to 1.0 eV at a hydroxyl, and took 0.3 to 1.0 eV from a metal with trapped electrons, 0.2 ± 0.1 from a hydride's metal and 0.1 ± 0.2 from an O beside a vacancy. Beside a charged defect that was alone, with no free carriers, the shifts would be roughly 0.2 eV higher for each positive charge and lower for each negative one, which can be 100% of them, and that isn't added. The few drawn atoms leave the zero of the shifts with a hole unsure by about 0.04 eV, or 8% of a shift of 0.5 eV. In five defects' cells, a cutoff of 600 eV or four k-points moved r²SCAN's shifts by at most 0.01 eV, or 2% of their mean size. Between gases, such shifts were within about 5% of those of PySCF with all electrons, though each metal had only two or three gases. No larger cell was tried, and no second code has repeated a film.", "lab_check": "Against hydroxyls' measured O 1s shifts in eight crystalline hydroxides and oxyhydroxides, r²SCAN's were 14% (0.16 eV) off on average, mostly too small, which passes our bar of 25%. LAK's and HSE06's were 12% off. In amorphous InGaZnO₄, ZnGa₂O₄ and ZnAl₂O₄, seven separations of O 1s from a metal's line, less the same in that metal's own oxide, were 92% (0.23 eV) off in r²SCAN, which misses that bar, though the sources themselves scatter by 0.1 to 0.3 eV. The shifts of metal–metal bonds in GaSe and InSe had the right sign and were 33% too small, but are too few for a test. No shift at a vacancy or a hydride was checked.", "series": "XPS shifts: oxygen vacancies in amorphous In–Ga oxide (In:Ga = 1:5)", "cell": {"name": "cell 6, site 101", "atoms_with_no_defect": "In12 Ga60 O108", "side_Å": 13.13, "film's_density_g/cm³": 5.5}, "charge": "0", "metals_about_the_vacant_site_in_the_perfect_film": "InGa2", "atoms_within_4_Å_of_the_defect_or_described_below,_by_their_numbers_in_this_cell,_xyz_in_Å": "the vacant site: 0.00 0.00 0.00; Ga 24: 0.10 -1.27 0.00; Ga 34: 0.49 0.46 1.67; O 108: 1.53 -0.93 -1.22; In 9: 0.59 0.71 -2.23; O 142: -1.20 -2.18 -0.89; O 75: -2.56 1.29 0.36; O 136: 2.17 1.51 1.25; O 132: 0.56 -2.74 1.05; O 91: 0.87 2.64 -1.13; O 121: -0.38 1.63 2.71; O 145: -1.15 1.83 -2.36; O 86: 1.17 -0.77 2.96; Ga 71: -2.65 1.24 -1.52; Ga 41: -2.95 -1.76 -0.93; Ga 58: 1.82 3.10 0.35; Ga 26: 3.15 -1.64 -0.74; O 162: -0.09 -0.89 -3.52; O 144: -2.85 -0.47 -2.29; O 130: -1.88 -1.67 2.78; O 128: 3.29 -1.53 1.09; Ga 22: -0.90 -3.09 2.10", "atoms": [{"line": "O 1s of atom 142", "is": "the most changed O within 4 Å", "neighbours_(and_how_many_O_each_metal_has)": "Ga at 1.80 Å (4 O), Ga at 1.82 Å (3 O)", "from_the_defect_Å": 2.64, "in_the_perfect_film": "Ga at 1.81 Å (4 O), Ga at 1.86 Å (4 O), Ga at 2.11 Å (5 O)", "moved_from_there_Å": 0.43, "initial-state_shift_in_r²SCAN_eV": -1.02, "of_which_the_change_from_the_perfect_film_eV": -0.56, "shift_with_the_hole_eV": {"r²SCAN": -1.21, "LAK": -1.22, "HSE06": -1.27}}, {"line": "Ga 2p of atom 34", "is": "a metal with a share of the trapped electrons", "neighbours": "O at 1.79, 1.91 and 2.03 Å; nearest metal Ga at 2.43 Å", "from_the_defect_Å": 1.8, "in_the_perfect_film": "O at 1.78, 1.85, 1.87 and 1.95 Å; nearest metal Ga at 3.17 Å", "moved_from_there_Å": 0.12, "s_electrons_gained_in_r²SCAN": 0.11, "initial-state_shift_in_r²SCAN_eV": -0.58, "of_which_the_change_from_the_perfect_film_eV": -0.13, "shift_with_the_hole_eV": {"r²SCAN": -1.08, "LAK": -1.09, "HSE06": -1.15}}, {"line": "Ga 2p of atom 24", "is": "a metal with a share of the trapped electrons", "neighbours": "O at 1.82, 1.86 and 1.91 Å; nearest metal Ga at 2.43 Å", "from_the_defect_Å": 1.27, "in_the_perfect_film": "O at 1.81, 1.81, 1.84 and 1.86 Å; nearest metal In at 2.94 Å", "moved_from_there_Å": 0.71, "s_electrons_gained_in_r²SCAN": 0.09, "initial-state_shift_in_r²SCAN_eV": -0.55, "of_which_the_change_from_the_perfect_film_eV": -0.06, "shift_with_the_hole_eV": {"r²SCAN": -1.04, "LAK": -1.07, "HSE06": -1.11}}], "other_atoms_within_4_Å": {"columns": "the atom (and its neighbours), its distance from the defect in Å, its initial-state shift in r²SCAN, and the change in that from the perfect film, in eV", "rows": ["O 108 (InGa2) 2.17 -0.21 0.17", "In 9 (5 O, was 6 O) 2.41 0.01 0.15", "O 75 (Ga3) 2.89 -0.52 0.15", "O 136 (Ga3) 2.92 0.09 -0.20", "O 132 (InGa2) 2.99 -0.59 -0.24", "O 91 (InGa2) 3.00 -0.16 0.17", "O 121 (Ga2) 3.18 -1.36 -0.06", "O 145 (InGa2) 3.20 -0.47 0.28", "O 86 (In2Ga) 3.28 -0.55 -0.25", "Ga 71 (4 O) 3.30 -0.62 0.11", "Ga 41 (4 O) 3.56 -0.41 -0.19", "Ga 58 (4 O) 3.61 -0.04 0.00", "Ga 26 (4 O) 3.63 -0.16 0.13", "O 162 (In2Ga) 3.63 -0.46 -0.02", "O 144 (Ga3) 3.69 0.24 -0.03", "O 130 (InGa2) 3.75 0.07 0.00", "O 128 (InGa2) 3.79 -0.04 -0.12", "Ga 22 (4 O) 3.85 -0.13 -0.01"]}, "initial-state_shifts_in_r²SCAN_of_the_cell's_107_O": {"mean_change_from_the_perfect_film_of_the_13_within_4_Å_eV": -0.05, "greatest_eV": {"here": 0.85, "at_the_same_sites_in_the_perfect_film": 0.89}, "number_over_+0.8_eV": {"here": 1, "at_the_same_sites_in_the_perfect_film": 1}}, "mean_seconds_for_one_hole_on_16_vCPUs,_with_the_last_two_starting_from_r²SCAN's_orbitals": {"the start in PBEsol": 267, "r²SCAN": 377, "LAK": 452, "HSE06": 2355}, "run_times": ["r²SCAN ground state, with core levels and field gradients, in VASP, 2 runs (179 to 180 atoms): 628 to 748 s each on 16 vCPUs (Intel Xeon).", "single points with a core hole in r²SCAN, then LAK, then HSE06, in VASP, 3 runs (179 atoms): 3,001 to 3,856 s each on 16 vCPUs (AMD EPYC, Intel Xeon).", "LAK ground state, with core levels and field gradients, in VASP (179 atoms): 848 s on 16 vCPUs (AMD EPYC).", "HSE06 ground state, with core levels and field gradients, in VASP (179 atoms): 2,936 s on 16 vCPUs (AMD EPYC)."]}